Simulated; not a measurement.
{"formula": "Co2TiSi", "space_group": "Fm-3m", "property": "relaxed structure and ground state", "method": {"name": "PBEsol", "program": "dft", "in_general": "The crystal is relaxed with density functional theory in a plane-wave PAW code, using PBEsol, a GGA functional, with spin. DFT starts from a learned potential's guess (PET-MAD or PET-OMat) where that lies near the starting structure, and from the starting structure too where the guess goes far. A few collinear magnetic orders are tried wherever a moment survives, and the relaxation keeps the starting symmetry unless such an order lowers it. All this is at 0 K, for perfectly ordered crystals, without zero-point energy, spin–orbit coupling, a Hubbard U or long-range dispersion forces."}, "values": {"volume_Å3_per_atom": 11.47, "density_g_per_cm3": 7.01, "formation_energy_eV_per_atom": -0.727, "band_gap_eV": 0.0, "magnetic_order": "ferromagnetic", "net_spin_moment_μB_per_formula_unit": 1.97, "largest_atomic_spin_moment_μB": 0.98}, "structure": {"cell": {"a": 5.683}, "sites": [["Co", "8c", 0.25, 0.25, 0.25], ["Ti", "4a", 0, 0, 0], ["Si", "4b", 0.5, 0.5, 0.5]], "relaxed_in": "PBEsol", "starting_structure": "a calculated one from the Materials Project", "before_relaxation": {"space_group": "Fm-3m", "cell": {"a": 5.716}, "sites": [["Co", "8c", 0.25, 0.25, 0.25], ["Ti", "4a", 0, 0, 0], ["Si", "4b", 0.5, 0.5, 0.5]]}}, "notes_on_the_results": {"notes": ["Relaxed Co₂TiSi: space group Fm-3m, 4 atoms in the primitive cell, 11.47 Å³ per atom, 7.01 g/cm³", "Neighbours: Co has 4 Ti at 2.46 Å, 4 Si at 2.46 Å and 6 Co at 2.84 Å. Ti has 8 Co at 2.46 Å and 6 Si at 2.84 Å. Si has 8 Co at 2.46 Å and 6 Ti at 2.84 Å.", "Formation energy: −0.727 eV per atom, from ferromagnetic hcp Co (space group P6_3/mmc), ω-Ti (space group P6/mmm; PBEsol puts this form 14 meV per atom lower than hcp Ti) and Si (space group Fd-3m).", "Magnetism: ferromagnetic, with a net moment of 1.97 μB per formula unit (μ₀M = 0.500 T). The moments within atomic spheres, whose radii are about 0.4 of each atom's shortest bond and so grow with it, are Co 0.98 μB.", "This is the lowest state found from eight collinear starts. On the structure relaxed from parallel spins, rougher runs with fewer k-points give the states these energies in meV per Co, by the share of Co–Co pairs that are opposed: parallel, 0; 1/6 at 2.84 Å, +31; half at 2.84 Å (0.6 μB on Co), +41; half at 2.84 Å (0.4 μB on Co), +57; 1/3 at 2.84 Å (0.5 μB on Co), +57. An order that turns over less often, as with two layers up and two down, or unevenly, as with one spin in four, lies closer to parallel spins, at +24 meV per Co with the full k-points, but isn't counted as the best other state. At least one more order whose period is longer than the shortest in its direction lies closer too, and isn't counted either. The list leaves out further states, from +60 up.", "Band gap (PBEsol): none, so it is a metal. The density of states at the Fermi level, averaged over about 0.1 eV, is 0.36 per eV per atom. Its spin polarisation is 46%, in favour of the majority spin. It is on the verge of being a half-metal, and isn't counted as one: the minority spin has a gap of 0.69 eV, with the Fermi level within 0.05 eV of its upper edge."]}, "run_times": {"this_calculation": ["PBEsol single point, 8 runs: from 4 s (4 atoms, 9×9×9 k-mesh, light settings) to 28 s (16 atoms, 486 k-points, spin-polarised) on 4 vCPUs, summing to 84 s.", "PBEsol relaxation, 7 runs: from 3 s (4 atoms, 9×9×9 k-mesh, 4 steps) to 48 s (8 atoms, 392 k-points, spin-polarised, 13 steps) on 4 vCPUs, summing to 2.0 min.", "PBEsol relaxation (16 atoms, 196 k-points, spin-polarised, 4 steps): 8 s on 16 vCPUs (AMD EPYC).", "PBEsol single point, 4 runs (spin-polarised, light settings): from 7 s to 26 s (both of those: 4 atoms, 9×9×9 k-mesh) on 4 vCPUs (Intel Xeon), summing to 68 s.", "PBEsol single point with band energies, 2 runs (4 atoms, 17×17×17 k-mesh, spin-polarised): 7 s (bands at 5 k-points) and 9 s (bands at 145 k-points) on 4 vCPUs (Intel Xeon).", "Together these used 21 vCPU-minutes."]}}